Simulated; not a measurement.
{"formula": "CsSmZnTe3", "space_group": "Cmcm", "property": "dielectric response", "method": {"name": "r²SCAN perturbation theory for the field, and r²SCAN+rVV10 finite displacements for the vibrations, at 0 K", "program": "our DFT code", "known_error": "In our tests against measurements, in r²SCAN, electronic permittivities of main-group and closed-shell compounds were typically 4% too high (65 crystals), and static ones under 20 were 4% off (85, mostly measured at room temperature), but no tested crystal had 4f in the core without being an oxide."}, "notes": ["The indices and the reflectance, at normal incidence, hold well below the gap and above the vibrations, and the polarisability is by Clausius and Mossotti's relation. A single permittivity is a mean over directions, and the single index and the reflectance follow from the mean electronic permittivity. The principal indices are listed lowest first, and the birefringence is their spread.", "Tensors have x along a and y in the plane of a and b, and a Born tensor is that of the atom at its site's listed position, with a row for each direction of the field. An element's sites are numbered in the structure's order.", "The listed frequencies are harmonic, at Γ and transverse, with each degenerate set given once. Stability away from Γ wasn't calculated.", "The values leave out spin–orbit coupling.", "The remaining notes are on the crystal's structure and ground state.", "Sm is calculated as trivalent, with its 4f electrons held in the core, so their moment and levels are left out. Its PAW file is pslibrary's, regenerated with an added f projector that was set by agreement with VASP.", "Sm's empty 4f level may really lie below the conduction band, and narrow the gap.", "The gap in r²SCAN+rVV10 is typically 20 to 30% too narrow, by our tests.", "With spin–orbit coupling a gap in r²SCAN+rVV10 is usually too narrow, so it needn't be nearer the real one than the gap without.", "The ground state's values with spin–orbit coupling are our DFT code's without it, plus the changes that VASP finds in r²SCAN, since our DFT code can't add it with our PAW files that hold 4f electrons in the core."], "caution": "The crystal's structure or ground state is in some doubt; see the notes after the results.", "structure": {"cell": {"a": 4.433, "b": 16.716, "c": 11.788}, "sites": [["Cs", "4c", 0, 0.2567, 0.25], ["Sm", "4a", 0, 0, 0], ["Zn", "4c", 0, 0.5404, 0.25], ["Te", "4c", 0, 0.9417, 0.25], ["Te", "8f", 0, 0.3749, 0.5609]], "relaxed_in": "r²SCAN+rVV10", "starting_structure": "a measured one from the Crystallography Open Database"}, "values": {"static_permittivity": 11.9, "electronic_permittivity": 6.15, "ionic_permittivity": 5.75, "refractive_index": 2.48, "principal_refractive_indices": [2.192, 2.603, 2.62], "birefringence": 0.428, "reflectance_below_the_gap": 0.181, "electronic_polarisability_Å3_per_formula_unit": 32.9, "static_permittivity_tensor": [[14.1, 0, 0], [0, 7.12, 0], [0, 0, 14.4]], "electronic_permittivity_tensor": [[6.78, 0, 0], [0, 4.81, 0], [0, 0, 6.86]], "born_charges_e": [{"site": "Cs", "mean": 1.42, "tensor": [[1.09, 0, 0], [0, 1.92, 0], [0, 0, 1.26]]}, {"site": "Sm", "mean": 3.73, "tensor": [[4.64, 0, 0], [0, 1.67, 0.48], [0, 0.58, 4.87]]}, {"site": "Zn", "mean": 1.55, "tensor": [[2.0, 0, 0], [0, 0.74, 0], [0, 0, 1.89]]}, {"site": "Te1", "mean": -2.3, "tensor": [[-2.32, 0, 0], [0, -1.14, 0], [0, 0, -3.43]]}, {"site": "Te2", "mean": -2.2, "tensor": [[-2.71, 0, 0], [0, -1.6, 0.08], [0, 0.15, -2.29]]}], "infrared_active_frequencies_cm-1": [25, 55, 59, 60, 61, 65, 70, 100, 104, 116, 120, 126, 142, 146, 181, 186], "permittivity_that_each_adds": [0.11, 0.0, 0.09, 0.07, 0.02, 0.92, 0.55, 0.0, 1.78, 0.61, 0.02, 0.86, 0.45, 0.09, 0.09, 0.09], "other_optical_frequencies_cm-1": [39, 42, 44, 46, 61, 61, 66, 93, 96, 104, 109, 115, 115, 122, 138, 159, 185], "highest_polar_longitudinal_frequency_cm-1": 194}, "ground_state": {"method": "r²SCAN+rVV10", "program": "our DFT code", "energy_above_hull_meV_per_atom": 0, "magnetic_order_without_4f_moments": "none"}, "notes_on_the_results": {"notes": ["Of the 5.75 that the ions add to the mean permittivity, 1.78 comes from the vibration at 104 cm⁻¹ (kinetic energy 50% Te and 49% Sm), 0.92 from that at 65 cm⁻¹ (52% Te, 34% Sm and 13% Zn) and 0.86 from that at 126 cm⁻¹ (48% Sm, 38% Te and 13% Zn). The lowest vibration that adds 0.1 or more is at 25 cm⁻¹ (41% Te, 29% Sm and 29% Cs), and adds 0.11. The polar vibrations' mean frequency, weighted by what each adds and taken over inverse squares, is 82 cm⁻¹.", "The lowest optical vibration's kinetic energy is 41% Te, 29% Sm and 29% Cs, and the highest one's 63% Zn and 27% Te.", "The structure's symmetry forbids piezoelectricity.", "The remaining notes are on the crystal's structure and ground state.", "The ground state's band edges weren't searched for again with spin–orbit coupling, so its gap with that may be too wide."]}, "run_times": {"this_property": ["Our DFT code, r²SCAN+rVV10 finite-difference Γ-point phonons with their ground state (12 atoms, 48 k-points): 7.2 min on 16 vCPUs (AMD EPYC).", "Our DFT code, r²SCAN DFPT permittivity and Born charges with their ground state (12 atoms, 48 k-points, 256-point k-mesh for the field's response in a reduced basis): 5.2 min on 16 vCPUs (AMD EPYC).", "Together these used 3.3 vCPU-hours."]}}